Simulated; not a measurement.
{"series": "CH3CNC(CH2)CH2* → CH2C(CH2)NCCH2* + H*, on the clean faces of conductors", "what_changes": "the face", "about": "These values are gathered from the members' own records, and the series may have further members that aren't given here. A pair of members is compared in the methods that have both. The methods disagree on it if two put it in opposite orders, each by more than any stated margin, and it's otherwise too close to tell if one is within that margin. Signs are counted likewise. A percentage is null where the mean size is within the margin. Agreement between methods doesn't show that they're right.", "quantities": [{"quantity": "the reaction's energy, in eV", "methods_and_checks": ["Plane-wave PAW DFT. rev-vdW-DF2 made the structures and vibrations, from starts that learned potentials proposed, and r²SCAN+rVV10, optB88-vdW and RPBE are single points on those structures. optB88-vdW is close kin to rev-vdW-DF2, so their agreement shows little, and RPBE has no dispersion, so it binds large fragments too weakly. A star marks what is adsorbed. Each fragment is alone in its cell on a clean face, where a film that grows is crowded and rough. Energies are electronic, with no zero-point energy unless they say so. Against 9 binding energies of H, O and small molecules on Ru, Rh and Ir, derived from measurements, the mean absolute error was 0.33 eV (29% of the mean size) in rev-vdW-DF2, 0.49 (43%) in r²SCAN+rVV10, 0.33 (29%) in optB88-vdW and 0.29 (25%) in RPBE. In rev-vdW-DF2, all of them were too strong. RPBE's error is mostly that of NH₃ and two alkanes, which it binds too weakly or not at all. In rev-vdW-DF2, 7 differences between them of over 0.2 eV (0.61 on average) were 25% off, and 100% had the right sign. So rev-vdW-DF2 missed our pass mark (0.2 eV and 25%, with differences under 50% off and 85% right in sign). Trends between faces are barely tested. No measured case had a halogen, a precursor or a large ligand, or was on Mo or a compound."], "members": [{"member": "CoSi₂(110)", "note": "CH3CNC(CH2)CH2* moves distant atoms of the slab by up to 0.48 Å, so its energy may include a change of the face itself.", "rev-vdW-DF2": 0.21, "r²SCAN+rVV10": 0.06, "optB88-vdW": 0.31, "RPBE": 0.33}, {"member": "θ-CuAl₂(001)", "note": "CH2C(CH2)NCCH2* moves an atom of the slab by 0.9 Å, so it doesn't simply lie on the face as that was cut.", "rev-vdW-DF2": 0.28, "r²SCAN+rVV10": 0.21, "optB88-vdW": 0.16, "RPBE": 0.23}], "agreement": {"margin": 0.05, "all methods but RPBE": {"on_each_member's_sign": {"agree": 2, "disagree": 0}, "on_each_pair's_order": {"agree": 0, "disagree": 1}}, "all methods": {"on_each_member's_sign": {"agree": 2, "disagree": 0}, "on_each_pair's_order": {"agree": 0, "disagree": 1}}, "r²SCAN+rVV10 against rev-vdW-DF2": {"on_each_member's_sign": {"agree": 2, "disagree": 0}, "on_each_pair's_order": {"agree": 1, "disagree": 0}, "mean_difference": -0.11, "mean_absolute_difference_as_percent_of_the_mean_size": 44.9, "mean_absolute_difference_in_changes_between_members_as_percent_of_their_mean_size": 114.3}, "optB88-vdW against rev-vdW-DF2": {"on_each_member's_sign": {"agree": 2, "disagree": 0}, "on_each_pair's_order": {"agree": 0, "disagree": 1}, "mean_difference": -0.01, "mean_absolute_difference_as_percent_of_the_mean_size": 44.9, "mean_absolute_difference_in_changes_between_members_as_percent_of_their_mean_size": 314.3}, "RPBE against rev-vdW-DF2": {"on_each_member's_sign": {"agree": 2, "disagree": 0}, "on_each_pair's_order": {"agree": 0, "disagree": 1}, "mean_difference": 0.035, "mean_absolute_difference_as_percent_of_the_mean_size": 34.7, "mean_absolute_difference_in_changes_between_members_as_percent_of_their_mean_size": 242.9}}}, {"quantity": "the barrier, as the rise from the reactants to the highest of them, the top and the products, in eV", "methods_and_checks": ["Plane-wave PAW DFT. rev-vdW-DF2 made the structures and vibrations, from starts that learned potentials proposed, and r²SCAN+rVV10, optB88-vdW and RPBE are single points on those structures. optB88-vdW is close kin to rev-vdW-DF2, so their agreement shows little, and RPBE has no dispersion, so it binds large fragments too weakly. A star marks what is adsorbed. Each fragment is alone in its cell on a clean face, where a film that grows is crowded and rough. Energies are electronic, with no zero-point energy unless they say so. Against 15 barriers of small molecules on Ru, Rh, Ir and NiAl, derived from measurements (three are those of functionals that match molecular beams, one of them RPBE), the mean absolute error was 0.41 eV (46% of the mean size) in rev-vdW-DF2, 0.50 (55%) in r²SCAN+rVV10, 0.35 (39%) in optB88-vdW and 0.16 (18%) in RPBE. On average rev-vdW-DF2 put the 7 from the gas 0.56 eV (77%) too low, the 5 splittings on the surface 0.29 eV (31%) too low and the 3 recombinations 0.28 eV (22%) too high. In rev-vdW-DF2, 29 differences between them of over 0.2 eV (0.87 on average) were 58% off, and 86% had the right sign. So rev-vdW-DF2 missed our pass mark (0.2 eV and 25%, with differences under 50% off and 85% right in sign). RPBE met it. Trends between faces are barely tested. No measured case had a halogen, a precursor or a large ligand, or was on Mo or a silicide."], "members": [{"member": "CoSi₂(110)", "note": "CH3CNC(CH2)CH2* moves distant atoms of the slab by up to 0.48 Å, so its energy may include a change of the face itself.", "rev-vdW-DF2": 0.58, "r²SCAN+rVV10": 0.51, "optB88-vdW": 0.68, "RPBE": 0.8}, {"member": "θ-CuAl₂(001)", "note": "CH2C(CH2)NCCH2* moves an atom of the slab by 0.9 Å, so it doesn't simply lie on the face as that was cut. The top moves an atom of the slab by 0.89 Å, so it doesn't simply lie on the face as that was cut.", "rev-vdW-DF2": 0.97, "r²SCAN+rVV10": 0.96, "optB88-vdW": 0.92, "RPBE": 1.02}], "agreement": {"margin": 0.05, "all methods but RPBE": {"on_each_member's_sign": {"agree": 2, "disagree": 0}, "on_each_pair's_order": {"agree": 1, "disagree": 0}}, "all methods": {"on_each_member's_sign": {"agree": 2, "disagree": 0}, "on_each_pair's_order": {"agree": 1, "disagree": 0}}, "r²SCAN+rVV10 against rev-vdW-DF2": {"on_each_member's_sign": {"agree": 2, "disagree": 0}, "on_each_pair's_order": {"agree": 1, "disagree": 0}, "mean_difference": -0.04, "mean_absolute_difference_as_percent_of_the_mean_size": 5.2, "mean_absolute_difference_in_changes_between_members_as_percent_of_their_mean_size": 15.4}, "optB88-vdW against rev-vdW-DF2": {"on_each_member's_sign": {"agree": 2, "disagree": 0}, "on_each_pair's_order": {"agree": 1, "disagree": 0}, "mean_difference": 0.025, "mean_absolute_difference_as_percent_of_the_mean_size": 9.7, "mean_absolute_difference_in_changes_between_members_as_percent_of_their_mean_size": 38.5}, "RPBE against rev-vdW-DF2": {"on_each_member's_sign": {"agree": 2, "disagree": 0}, "on_each_pair's_order": {"agree": 1, "disagree": 0}, "mean_difference": 0.135, "mean_absolute_difference_as_percent_of_the_mean_size": 17.4, "mean_absolute_difference_in_changes_between_members_as_percent_of_their_mean_size": 43.6}}}]}